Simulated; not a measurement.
{"film": "amorphous InGaZnO₄ of low density (4.75 g/cm³)", "defect": "an oxygen vacancy", "series": "Oxygen vacancies in amorphous InGaZnO₄ of low density (4.75 g/cm³), from site to site", "method": "Plane-wave PAW DFT in our DFT code, at the one k-point (¼, ¼, ¼) and at the film's own fixed lattice. r²SCAN found the structures, with the middle of a smooth cutoff at 330 eV in the searches and then at 540 eV. HSE06, DD-PBE0 and HISS are single points at those structures, at 510 eV. DD-PBE0 has 1/ε∞ = 0.337 of exact exchange, by the film's calculated ε∞, and HISS is a double range-separated hybrid. An even number of electrons was relaxed without spin, and then tested for a lower magnetic state in r²SCAN, but in the hybrids only at saddles with a narrow gap. \"HSE06, relaxed\" is no single point, but has each structure converged again in HSE06. At each charge DFT relaxed starting structures about the site, and for a full shell that stayed there a learned potential proposed more. The lowest form at the site was taken, which needn't be the lowest in the cell. Where hops were searched, it then settled, step by step, into any lower minimum that it reaches with its electrons kept, either over less than 0.2 eV or, if that minimum is no hop away, by a way no higher than its lowest hop. Values are for the settled form unless they say otherwise. A vacancy lies at that O site of the perfect film which is left over when all O are matched to those by the least movement, so it can move while trapped electrons stay on some of the same metals. An ionised one often settles at another site, and its main level then includes that move. Annealing, which wasn't done, would let an ionised one find lower sites and the glass close up further about it, and so raise its levels. A formation energy has the Fermi level at the conduction edge, counts O from ½O₂ and H from ½H₂ at rest, and has Kumagai and Oba's correction for a charge's images. A level (q/q′) is the Fermi level at which those charges tie. Levels are counted from the same method's conduction edge in the perfect cell, with its atoms at rest, so a negative one is in the gap and a positive one in the band. That edge is at Γ, from a 2×2×2 mesh. Electrons that spread over more than a quarter of the atoms are the band's, and give no value. Atoms' shares and charges, lengths and harmonic wavenumbers are r²SCAN's. A free energy adds the ideal gas and three modes for each atom that comes or goes, and no other change in the film's vibrations or edges. To see whether the glass itself had relaxed, each full shell's form was undone, with any missing O put back in the best of up to 25 holes. A form one hop away wasn't, and may include such a gain. It's the end of one of the lowest few hops, and others may end lower. In, Ga and Zn count as bonded to O within 2.65, 2.35 and 2.5 Å, and to H within 2.45, 2.2 and 2.25. A bond to O is broken or made if it passes that by 0.15 Å on both sides. Coordinates are in Å from the O, the vacant site, the H or the middle of two H.", "film's_making": "The film is modelled by 8 cubic, periodic and stoichiometric cells of 168 atoms, with no surface and no hydrogen of their own. A learned potential cooled each from a melt, at 10 K/ps from 1,900 to 700 K, in a swollen box that it then released, which left it less dense, with wider voids. r²SCAN relaxed the cells to zero pressure, though a cube keeps a shear stress of about 1 GPa, and aged them: it put a vacancy (neutral, and +2) or a proton at each O, or a hydride beside each metal atom, relaxed, undid that and relaxed again, and kept any form that was over 0.04 eV lower with no O–O or metal–metal bond. A wider search can still find lower ones. A sputtered or ALD film isn't made so, and its structure may differ.", "known_errors": "At 34 sites r²SCAN's search was repeated with twice the effort and another seed. Of their 60 forms, 49 kept their energy within 0.05 eV. Seven came out lower, by up to 0.4 eV (about 30% of r²SCAN's gap), and four higher, by up to 0.75. Forms in five compositions were relaxed again in cells eight times as large, in r²SCAN at the lower cutoff and with no new search. Some bare vacancies then gave their electrons to the band, and fell by 0.4 to 1.5 eV (30% of r²SCAN's gap or more), so the small cell can hold forms that a film wouldn't. They were all three neutral ones whose filled level lay within 0.3 eV of the conduction edge, three of 13 from there to 0.7, and seven of nine at +1 within 0.6, but none of 13 deeper forms. With electrons kept at the defect, 39 levels moved by 0.05 eV (root mean square; 4% of that gap), and 81 formation energies by 0.06, but 20 others, in which more than five atoms move over 0.5 Å, by 0.18 (15%). At the same structures, 16 r²SCAN levels differed in VASP by 0.04 eV, and 40 formation energies by 0.07 (root mean squares; 3 and 5% of the gap). From each method's conduction edge, 29 levels lay on average 0.57 eV higher in r²SCAN than in the RPA with G₀W₀'s edge, and 0.40 higher in HSE06 (19 and 14% of G₀W₀'s gap). DD-PBE0's and HISS's differed from the RPA's by 2 and 5% of it (root mean squares), though their gaps are 17% wider. Where the ionised vacancy barely stays at its site, how far it settles depends on the search. ", "lab_check": "We found no measured thermodynamic level or formation energy of this defect in an amorphous film, so those and their trends with composition are unchecked. In crystalline ZnO, each method makes the vacancy deep, with no stable +1 charge, as is observed. Its filled level's depth there was 32% (1.0 eV) less than its absorption peak's energy in HSE06, which misses our bar of 0.8 eV, and 9 to 11% less in DD-PBE0 and HISS. With no bar set, 53 neutral vacancies' filled levels in amorphous InGaZnO₄ were compared with the mean optical depths of states in two sorts of transistor, which were put down to vacancies only by comparison with DFT. On average HSE06's were 17 and 31% too shallow, DD-PBE0's 36 and 13% too deep, and HISS's within 15%. HSE06's gap of amorphous InGaZnO₄ is 21% under measured ones, and DD-PBE0's and HISS's are 8 to 9% over.", "cell": {"atoms": "In24 Ga24 Zn24 O96", "side_Å": 13.84, "film's_density_g/cm³": 4.75}, "site": "cell 6, site 152 (InGa), an O that was chosen at random, apart from its cell's others, but its defect then led to a lower form of the cell, in which it needn't be a typical one", "that_O_in_the_perfect_film": {"its_metals_(and_how_many_O_each_has)": "Ga at 1.78 Å (4 O), In at 2.01 Å (5 O)", "Bader_charge_e": -1.27, "electron's_potential_energy_over_the_mean_at_O_eV": 0.38, "atoms_within_3.5_Å_xyz": "O 0.00 0.00 0.00; Ga -0.58 1.20 -1.19; In -0.84 -1.77 0.46; In 2.43 -1.34 1.20; O 1.94 0.21 2.40; O 0.89 -2.78 1.14; O 0.60 1.54 -2.68; O -0.57 -2.77 -1.40; O -2.30 1.07 -1.91; O -0.77 3.00 -0.81"}, "cell's_gap_eV": {"r²SCAN": 1.44, "HSE06": 2.53, "DD-PBE0": 4.06, "HISS": 3.35, "HSE06, relaxed": 2.59}, "calculated_static_permittivity_in_the_correction": 8.0, "charges": [{"charge": "+2", "starting_structures": "25, of which 3 went to another place or bonding", "film's_change": {"furthest_move": "Zn by 1.31 Å", "move_over_0.5_Å": "2 Zn, 10 O, 1 In and 2 Ga", "bonds_broken": "2 In–O, 1 Ga–O and 1 Zn–O", "bonds_made": "3 In–O, 1 Ga–O and 1 Zn–O"}, "atoms_within_3.5_Å_xyz": "O 1.43 0.20 1.80; In -0.93 -2.18 0.53; Ga -0.44 1.72 -1.69; O 1.12 1.01 -1.96; O -0.66 -2.48 -1.49; In 2.45 -1.40 0.94; O 1.99 -1.66 -1.47; O -2.15 1.21 -1.95; O 0.90 -2.84 1.09; Ga 1.51 -0.48 -2.90; Zn 1.75 2.06 1.91", "formation_energy_eV": {"r²SCAN": 5.12, "HSE06": 5.44, "DD-PBE0": 6.78, "HISS": 6.44, "HSE06, relaxed": 5.5}, "of_which_the_images'_correction_in_r²SCAN_eV": 0.53, "a_lower_form_one_hop_away": {"hop": "the vacancy moves", "barrier_in_r²SCAN_eV": 1.13, "formation_energy_eV": {"r²SCAN": 3.75, "HSE06": 3.82, "DD-PBE0": 5.12, "HISS": 4.65, "HSE06, relaxed": 3.87}}}, {"charge": "+1", "starting_structures": "3", "trapped_electrons": "weren't traced to particular atoms", "film's_change": {"furthest_move": "O by 0.37 Å", "bonds_broken": "1 Ga–O"}, "formation_energy_eV": {"r²SCAN": 4.35, "HSE06": 4.51, "DD-PBE0": 5.26, "HISS": 5.18, "HSE06, relaxed": 4.54}, "of_which_the_images'_correction_in_r²SCAN_eV": 0.16}, {"charge": "0", "starting_structures": "22", "trapped_electrons": {"in_a_bond_whose_level_is_mixed_with_r²SCAN's_highest_valence_state,_or_lies_under_it": "In with 3 O (and gains 0.59 e), Ga with 3 O (and gains 0.60 e)", "closest_of_those_metals": "In–Ga at 2.77 Å, against 3.40 in the perfect film"}, "film's_change": {"furthest_move": "In by 0.42 Å"}, "atoms_within_3.5_Å_xyz": "In -0.72 -1.40 0.32; Ga -0.72 1.01 -1.06; O 1.80 0.20 2.28; O 0.92 -2.61 0.99; O 0.52 1.39 -2.57; O -0.72 2.83 -0.68; O -0.54 -2.76 -1.37; In 2.56 -1.40 1.27; O -2.38 1.06 -1.92; O 2.03 -1.20 -2.48; O -1.74 -2.16 2.10", "trapped_electrons'_Kohn–Sham_level_eV": {"HSE06": -2.47, "DD-PBE0": -3.84, "HISS": -3.08, "HSE06, relaxed": -2.49}, "formation_energy_eV": {"r²SCAN": 2.86, "HSE06": 2.68, "DD-PBE0": 2.81, "HISS": 3.01, "HSE06, relaxed": 2.68}}], "level_(+2/0)_from_the_conduction_edge_eV": {"r²SCAN": -1.13, "HSE06": -1.38, "DD-PBE0": -1.99, "HISS": -1.71, "HSE06, relaxed": -1.41}, "that_level_with_the_lower_forms_one_hop_away_eV": {"r²SCAN": -0.44, "HSE06": -0.57, "DD-PBE0": -1.16, "HISS": -0.82, "HSE06, relaxed": -0.59}, "stable_charge_at_the_conduction_edge,_before_any_hop": {"r²SCAN": "0", "HSE06": "0", "DD-PBE0": "0", "HISS": "0", "HSE06, relaxed": "0"}, "those_methods_agree_on_it": true, "levels_with_every_charge_at_the_chosen_site_eV": {"(+2/+1)": {"r²SCAN": -0.77, "HSE06": -0.94, "DD-PBE0": -1.52, "HISS": -1.26, "HSE06, relaxed": -0.96}, "(+1/0)": {"r²SCAN": -1.49, "HSE06": -1.82, "DD-PBE0": -2.45, "HISS": -2.16, "HSE06, relaxed": -1.86}}, "correlation_energy_U_there,_the_second_electron's_level_less_the_first's_eV": {"r²SCAN": -0.72, "HSE06": -0.89, "DD-PBE0": -0.93, "HISS": -0.9, "HSE06, relaxed": -0.9}, "notes": ["Adding this defect and undoing it lowered the cell by 0.15 eV in r²SCAN, so the search began again from the lower cell, in which the chosen O may have moved, and all values are counted from that.", "At charge +2, the film doesn't go back once the defect is undone, but in r²SCAN stays 0.45 eV over where it began."], "note_on_the_runs": "A run of rough relaxations has up to four, with the time of all and the steps of the longest.", "run_times": ["rough r²SCAN relaxations of a search, in our DFT code, 61 runs (167 to 168 atoms): 48 to 1,005 s each on 8 vCPUs (AMD EPYC, Intel Xeon).", "relaxations with a learned potential, and not DFT, 4 runs (167 atoms): 6 to 7 s each on one shared H100.", "r²SCAN relaxation and single point, in our DFT code, 6 runs (167 to 168 atoms): 246 to 379 s each on 8 vCPUs (AMD EPYC, Intel Xeon).", "single points in HSE06, DD-PBE0, HISS, with the search for lower states, in our DFT code, 3 runs (167 to 168 atoms): 42 to 61 s each on one H200.", "HSE06 relaxation and single point, in our DFT code, 3 runs (167 to 168 atoms): 24 to 29 s each on one H200.", "single points in HSE06, DD-PBE0, HISS, with the search for lower states, in our DFT code (167 atoms): 189 s on one H100.", "HSE06 relaxation and single point, in our DFT code (167 atoms): 82 s on one H100.", "the molecule O₂ in each method, in our DFT code (2 atoms): 75 s on one H200.", "r²SCAN force constants by finite differences, in our DFT code (168 atoms): 266 s on 8 vCPUs (AMD EPYC).", "single points in r²SCAN, HSE06, DD-PBE0, HISS, with the search for lower states, in our DFT code (168 atoms): 144 s on one H200.", "single points in HSE06, with the search for lower states, in our DFT code (168 atoms): 43 s on one H200."]}